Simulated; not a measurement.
{"formula": "Cs2CeCl6", "space_group": "Fm-3m", "property": "spin–orbit splittings at the band edges", "method": {"name": "r²SCAN with spin–orbit coupling", "program": "dft", "known_error": "In our tests on 11 semiconductors with no atom heavier than tellurium, r²SCAN's split-off energies were typically 5% under the measured ones (in Carrier and Wei, arXiv:cond-mat/0403409), while its gaps are usually too narrow, and its spin splittings have had only one test against measurement (Sakano et al., arXiv:1205.3005)."}, "notes": ["The bands, and so the gap, were made self-consistent with spin–orbit coupling, with no atom moved.", "The crystal has an inversion, which with time reversal keeps every level twofold, so no band's spins are split.", "The remaining notes are on the crystal's structure and ground state.", "The gap of a halide in r²SCAN+rVV10 is typically 25 to 35% too narrow, by our tests."], "values": {"r²SCAN_gap_without_the_coupling_eV": 1.97, "r²SCAN_gap_with_the_coupling_eV": 1.88, "valence_top_at": "Γ", "conduction_bottom_at": "X", "valence_split_off_energy_eV": 0.064, "valence_spin_splitting_meV": 0, "valence_spin_splitting_coefficient_α_eV_Å": 0, "conduction_spin_splitting_meV": 0, "conduction_spin_splitting_coefficient_α_eV_Å": 0}, "structure": {"cell": {"a": 10.497}, "sites": [["Cs", "8c", 0.25, 0.25, 0.25], ["Ce", "4a", 0, 0, 0], ["Cl", "24e", 0.2493, 0, 0]], "relaxed_in": "r²SCAN+rVV10", "starting_structure": "a calculated one from the Alexandria database"}, "ground_state": {"method": "r²SCAN+rVV10", "program": "dft", "energy_above_hull_meV_per_atom": 8, "magnetic_order": "none"}, "notes_on_the_results": {"notes": ["Without the coupling, the valence edge at Γ is a threefold level. With it, the edge there is fourfold, counting spins, and a twofold level lies 64 meV lower, which is the split-off energy.", "Without the coupling, the conduction edge isn't a threefold level that lies clear of the other bands, so it gets no split-off energy.", "The remaining notes are on the crystal's structure and ground state.", "The crystal lies 8 meV per atom above another structure of this formula, one from the Materials Project in space group P-3m1."]}, "run_times": {"this_property": ["r²SCAN single point, 2 runs (9 atoms): 9 s (3×3×3 k-mesh) and 22 s (5×5×5 k-mesh) on 4 vCPUs (Intel Xeon).", "r²SCAN single point with band energies, 2 runs (9 atoms, 3×3×3 k-mesh): 7 s (bands at 2 k-points) and 23 s (bands at 20 k-points) on 4 vCPUs (Intel Xeon).", "r²SCAN+SOC single point with band energies (9 atoms, 3×3×3 k-mesh, with a search for the band edges over many further k-points): 9 s on 16 vCPUs (Intel Xeon).", "Together these used 6.5 vCPU-minutes."]}}